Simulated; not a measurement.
{"formula": "Tl2Mg2US6", "space_group": "C2/m", "property": "effective masses", "method": {"name": "r²SCAN+rVV10 without spin–orbit coupling or phonons, as the bare bands' conductivity masses, averaged over each edge's carriers at 300 K", "program": "The DFT code and BoltzTraP2 26.3.1"}, "notes": ["A carrier's mass is the harmonic mean over directions.", "The distance to the next band is the least at one k-point, among the states within 0.1 eV of the edge.", "A density-of-states mass gives the effective density of states at 300 K, and can lie under the conductivity mass where a band isn't parabolic.", "Values are capped at 50 mₑ. A heavier mass is only rough, and the interpolation's noise can make it far too light.", "In reality an actinide's 5f bands are much changed by spin–orbit coupling and by correlation, which are left out, so the figures for any edge that is made of them are only a rough guide.", "Coordinates of k are in the reciprocal axes of the conventional cell.", "The remaining notes are on the crystal's structure and ground state.", "Without spin–orbit coupling, a narrow gap in r²SCAN+rVV10 of a compound of Sb, Te, Hg or Tl can be too wide as well as too narrow.", "With spin–orbit coupling a gap in r²SCAN+rVV10 is usually too narrow, so it needn't be nearer the real one than the gap without."], "caution": "Some of these results are doubtful; see the notes after them.", "values": {"electron_mass_mₑ": "over 50", "electron_masses_by_direction_mₑ": {"along b": "over 50", "at 10° from a": "over 50", "at 10° from the normal to the ab plane": "over 50"}, "electron_density_of_states_mass_mₑ": 29, "effective_density_of_conduction_states_at_300_K_per_cm3": 3.9e+21, "conduction_bottom_at": "near k = (0, 0.86, 0.5)", "distance_to_the_next_conduction_band_eV": 0.22, "hole_mass_mₑ": 1.7, "hole_masses_by_direction_mₑ": {"at 3° from c": 0.8, "along b": 3.6, "at 3° from the normal to the bc plane": 4.0}, "hole_density_of_states_mass_mₑ": 4.1, "effective_density_of_valence_states_at_300_K_per_cm3": 2.1e+20, "valence_top_at": "near k = (0, 0.86, 0.5)", "distance_to_the_next_valence_band_eV": 0.02}, "structure": {"cell": {"a": 6.452, "b": 11.254, "c": 7.817, "beta": 106.53}, "sites": [["Tl", "4g", 0, 0.1682, 0], ["Mg", "4h", 0, 0.3314, 0.5], ["U", "2c", 0, 0, 0.5], ["S", "4i", 0.2608, 0, 0.3068], ["S", "8j", 0.229, 0.1625, 0.6924]], "relaxed_in": "r²SCAN+rVV10", "starting_structure": "a calculated one from the Alexandria database"}, "ground_state": {"method": "r²SCAN+rVV10", "program": "dft", "energy_above_hull_meV_per_atom": 46, "magnetic_order": "none"}, "notes_on_the_results": {"notes": ["Electrons, whose edge lies at a point near k = (0, 0.86, 0.5): 170 mₑ along b, 200 at 10° from a and 480 at 10° from the normal to the ab plane, with a harmonic mean of 230. Their density-of-states mass, with all bands and valleys, is 29.0 mₑ. At the edge's own wavevector, the next band lies 0.42 eV higher. Among the states within 0.1 eV of the edge, that vertical distance falls to about 0.22 eV.", "The gap of these bands, 1.11 eV, is well under HSE06's with spin–orbit coupling, 1.97, so their edges may be other states than the real ones, or have other shapes."], "on_the_method": {"known_error": "We have no test on bands as narrow as its electrons', whose masses depend strongly on the functional, and whose real carriers often hop as small polarons."}}, "run_times": {"this_property": ["r²SCAN+rVV10 single point with band energies, 5 runs (11 atoms, 40 k-points): from 8 s (bands at 258 k-points) to 18 s (bands at 283 k-points) on 16 vCPUs, summing to 61 s.", "BoltzTraP2, band interpolation and Boltzmann transport (11 atoms, 7 bands, 577 irreducible k-points): 7 s on 4 vCPUs (AMD EPYC).", "Together these used 17 vCPU-minutes."]}}